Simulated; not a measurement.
{"material": "amorphous Mg₀.₆Hf₀.₄O₁.₄ on monolayer WS₂", "family": "amorphous insulators on monolayer channels", "design": {"channel": "WS2", "host": "Mg", "guest": "Hf", "share": 0.4, "nitrogen": 0}, "what": "one periodic stack of amorphous Mg₀.₆Hf₀.₄O₁.₄ and monolayer WS₂, with two interfaces", "formula": "Hf21Mg31W12H8O77S24", "method": "A stack is periodic, with one perfect trigonal prismatic sheet of 12 formula units between the two faces of a film of the insulator. The film was melted and quenched alone by the learned potential PET-MAD, with every mass set to 25 u, and four hydrogens on each face, which extra anions balance (two H₂O in an oxide). Restraints kept it within 21 Å, the anions apart, and each hydrogen on an anion near its face. That potential, with D3's dispersion, laid the sheet on the film and set the stack's height. Then r²SCAN+rVV10 relaxed its atoms for up to about eight steps at Γ, and r²SCAN at one other k-point lined up the sheet and the film's middle by the potentials at their atoms. The insulator's edges are medians over 6 cells of the glass alone, which PET-MAD quenched and r²SCAN relaxed. They are from PBE0 with 1/ε∞ of exact exchange, in one snapshot of PET-MAD's zero-point and 300 K vibrations. The sheet is cut from the 2H crystal, as r²SCAN+rVV10 relaxes that. Its edges are the free sheet's in HSE06, each moved as spin–orbit coupling moves r²SCAN's. The code is our DFT code, but for the crystal, the spin–orbit shifts and the glass's ε∞, which are VASP's.", "check_against_measurements": {"summary": "This method failed its check, against 20 barriers for holes by photoemission on MoS₂ and WS₂ of one or more layers. A change of insulator was 1.31 eV off (root mean square), where 0.5 was allowed and predicting no change gives 1.28. The values were 1.0 eV off, and the worst, one each of TiO₂ and ZnO, 2.5 eV. Three changes of channel on silica were 0.95 eV off, against 0.57. Six conduction edges by internal photoemission were from 0.4 eV too low to 1.4 eV too high. These figures are from before hydrogen was tethered to the anions in the melt. The channel's gap, which the barrier for electrons subtracts, is unchecked, as are the density, the permittivity and the bonds.", "properties": {}}, "caveats": ["The barriers rest on the dipoles of the film's faces, which the potential and the assumed amount of hydrogen set, and the standard errors leave that out. The potential feels no long-range field, and nothing keeps a film unpolarised. So a stack's barriers are for the film's middle, between faces whose own can differ by 2 eV. An insulator that is grown on a sheet may meet it quite differently, and its screening of the sheet's gap isn't included.", "A stack has a gap if r²SCAN gives it over 0.3 eV at its one k-point. The others are averaged in, and the mean is unsound if they are the majority.", "By our own rule, a cell is partly crystallised if its cations' strongest Bragg peak is over half a perfect crystal's. Glassy ones have 0.15 to 0.4 of it, and some lie between.", "The hybrid's gaps of these glasses can miss those of real films by about 2 eV either way. Silica's is 9.9 eV against a measured 8.9 (Afanas'ev and Stesmans, 2000).", "The quick quench leaves defects in some films, such as molecules of water, or silicon with under four anions."], "this_stack": {"electron_barrier_ev": 2.397, "hole_barrier_ev": 1.723, "r2scan_gap_at_one_k_point_ev": 2.325}, "mean_of_all_stacks": {"electron_barrier_ev": 2.635, "hole_barrier_ev": 1.485, "percent_with_a_gap": 100.0}, "partly_crystallised": false, "strongest_bragg_peak_of_the_cations": 0.287, "closest_pair_across_without_hydrogen": {"atoms": "S–O", "angstrom": 3.01}, "hydrogens_on_no_anion": 0, "oxygens_with_two_or_more_hydrogens": 0, "quench_ps": 15.6, "structure_from_learned_potential": {"lattice_angstrom": [[10.97, 0.0, 0.0], [-5.485, 9.5, 0.0], [0.0, 0.0, 24.594]], "sites_fractional": [["W", 0.1696, 0.6744, 0.0673], ["S", 0.8359, 0.3402, 0.0043], ["S", 0.8352, 0.3417, 0.1314], ["W", 0.3364, 0.0074, 0.0673], ["S", 0.003, 0.6753, 0.0038], ["S", 0.0027, 0.6746, 0.1307], ["W", 0.169, 0.1743, 0.0678], ["S", 0.8358, 0.8418, 0.0042], ["S", 0.8336, 0.8417, 0.1307], ["W", 0.3343, 0.5064, 0.0683], ["S", 0.0026, 0.1747, 0.0045], ["S", 0.0037, 0.1751, 0.1318], ["W", 0.5026, 0.8415, 0.0682], ["S", 0.1693, 0.5071, 0.0042], ["S", 0.1687, 0.5089, 0.1312], ["W", 0.5036, 0.3412, 0.0673], ["S", 0.169, 0.0077, 0.0041], ["S", 0.1706, 0.0085, 0.1305], ["W", 0.6697, 0.6737, 0.0678], ["S", 0.3356, 0.341, 0.0042], ["S", 0.3374, 0.3404, 0.1307], ["W", 0.8356, 0.0088, 0.068], ["S", 0.5018, 0.6736, 0.0062], ["S", 0.5021, 0.6733, 0.1315], ["W", 0.6689, 0.1742, 0.0679], ["S", 0.337, 0.8409, 0.0038], ["S", 0.3359, 0.8416, 0.1308], ["W", 0.836, 0.508, 0.0671], ["S", 0.5031, 0.1739, 0.0039], ["S", 0.5018, 0.1744, 0.1311], ["W", 0.0023, 0.8413, 0.0674], ["S", 0.6694, 0.5078, 0.0035], ["S", 0.6701, 0.5076, 0.1305], ["W", 0.0026, 0.3413, 0.0681], ["S", 0.669, 0.0073, 0.0047], ["S", 0.6684, 0.0085, 0.1317], ["O", 0.2615, 0.8483, 0.4433], ["Hf", 0.0772, 0.318, 0.8066], ["Mg", 0.6544, 0.3681, 0.2875], ["Mg", 0.155, 0.1263, 0.6931], ["O", 0.7924, 0.8175, 0.5971], ["O", 0.9978, 0.5827, 0.4327], ["O", 0.9758, 0.6993, 0.6587], ["Hf", 0.5119, 0.8556, 0.8331], ["O", 0.9746, 0.8447, 0.2335], ["O", 0.4324, 0.6812, 0.782], ["O", 0.4038, 0.2873, 0.5651], ["Hf", 0.2786, 0.0746, 0.5906], ["Mg", 0.1613, 0.7224, 0.6579], ["O", 0.9715, 0.9984, 0.3239], ["Hf", 0.8823, 0.99, 0.7576], ["O", 0.6938, 0.4524, 0.4888], ["O", 0.5105, 0.8101, 0.6536], ["Mg", 0.7805, 0.2494, 0.6278], ["O", 0.0517, 0.2181, 0.7315], ["O", 0.337, 0.636, 0.4293], ["O", 0.3462, 0.1688, 0.6685], ["Mg", 0.5216, 0.6448, 0.433], ["O", 0.1922, 0.5118, 0.8466], ["Hf", 0.8992, 0.4948, 0.5138], ["Mg", 0.6335, 0.9746, 0.6987], ["O", 0.9395, 0.8423, 0.4331], ["O", 0.3257, 0.8315, 0.8367], ["Mg", 0.4373, 0.8398, 0.4119], ["O", 0.9405, 0.0918, 0.5214], ["O", 0.4217, 0.4363, 0.4334], ["O", 0.0724, 0.0137, 0.6153], ["O", 0.6831, 0.9835, 0.565], ["Hf", 0.1916, 0.6584, 0.7965], ["Hf", 0.6054, 0.4133, 0.4114], ["Hf", 0.9544, 0.4365, 0.3713], ["O", 0.375, 0.7208, 0.2498], ["O", 0.6065, 0.1779, 0.279], ["O", 0.2729, 0.8924, 0.6118], ["O", 0.9205, 0.1171, 0.8231], ["O", 0.6005, 0.3734, 0.6436], ["Mg", 0.9613, 0.7986, 0.5978], ["Hf", 0.3798, 0.3584, 0.2692], ["Mg", 0.7573, 0.1468, 0.2805], ["O", 0.9484, 0.2419, 0.6114], ["O", 0.758, 0.7385, 0.3041], ["O", 0.7797, 0.7866, 0.7673], ["Mg", 0.029, 0.0206, 0.471], ["Mg", 0.599, 0.3179, 0.5563], ["O", 0.6491, 0.7422, 0.4953], ["Hf", 0.8358, 0.4301, 0.7592], ["O", 0.0427, 0.9628, 0.7377], ["Mg", 0.7922, 0.6842, 0.4804], ["O", 0.2547, 0.3163, 0.833], ["O", 0.7548, 0.4002, 0.3675], ["Mg", 0.8049, 0.5132, 0.6505], ["O", 0.4456, 0.2223, 0.4437], ["Mg", 0.0789, 0.7914, 0.4104], ["O", 0.1679, 0.4847, 0.743], ["O", 0.2273, 0.3834, 0.5201], ["O", 0.1607, 0.1888, 0.4311], ["Hf", 0.2315, 0.7539, 0.2998], ["Mg", 0.935, 0.7489, 0.7371], ["O", 0.557, 0.4297, 0.2358], ["Mg", 0.3137, 0.2246, 0.3793], ["O", 0.6929, 0.626, 0.4076], ["O", 0.2279, 0.3295, 0.3371], ["Hf", 0.5962, 0.7514, 0.5695], ["O", 0.2768, 0.7588, 0.723], ["O", 0.0604, 0.7665, 0.3293], ["Mg", 0.8339, 0.8997, 0.255], ["O", 0.7043, 0.9601, 0.2637], ["O", 0.5578, 0.0026, 0.4569], ["Hf", 0.0773, 0.3644, 0.6727], ["O", 0.2188, 0.3118, 0.6477], ["Hf", 0.8958, 0.0351, 0.6019], ["O", 0.2768, 0.4553, 0.2372], ["Mg", 0.8859, 0.6757, 0.2837], ["O", 0.9101, 0.3501, 0.8152], ["Mg", 0.1971, 0.658, 0.4689], ["O", 0.7982, 0.4013, 0.5827], ["Mg", 0.1214, 0.3848, 0.288], ["O", 0.4609, 0.5558, 0.5915], ["O", 0.2112, 0.5655, 0.641], ["O", 0.5484, 0.4999, 0.8275], ["O", 0.9324, 0.2685, 0.3184], ["O", 0.0929, 0.5251, 0.5281], ["O", 0.5943, 0.0957, 0.6528], ["O", 0.4702, 0.0955, 0.5516], ["O", 0.6568, 0.9739, 0.7755], ["O", 0.6566, 0.2457, 0.7621], ["O", 0.8446, 0.0318, 0.4172], ["O", 0.5946, 0.8015, 0.3779], ["O", 0.0035, 0.6354, 0.7824], ["O", 0.9281, 0.6845, 0.5335], ["Hf", 0.4295, 0.3958, 0.641], ["Mg", 0.7461, 0.1576, 0.8162], ["Hf", 0.3126, 0.2796, 0.4907], ["O", 0.7582, 0.5442, 0.728], ["Mg", 0.4293, 0.0539, 0.3051], ["Hf", 0.1405, 0.991, 0.2886], ["Mg", 0.5458, 0.824, 0.3025], ["O", 0.8311, 0.2701, 0.4918], ["O", 0.4125, 0.7608, 0.5506], ["O", 0.2458, 0.1656, 0.2467], ["Hf", 0.7942, 0.8364, 0.3754], ["O", 0.8568, 0.4946, 0.2637], ["Mg", 0.3858, 0.5258, 0.844], ["O", 0.208, 0.0603, 0.5138], ["Hf", 0.373, 0.6466, 0.702], ["Hf", 0.4744, 0.9397, 0.5935], ["O", 0.5099, 0.7115, 0.8847], ["Mg", 0.3959, 0.0356, 0.4718], ["Mg", 0.5365, 0.2109, 0.6971], ["O", 0.2738, 0.0487, 0.3486], ["O", 0.6187, 0.0456, 0.8754], ["O", 0.8944, 0.391, 0.6871], ["Mg", 0.2479, 0.4406, 0.4057], ["Mg", 0.0328, 0.3152, 0.5028], ["O", 0.2597, 0.9119, 0.2535], ["Mg", 0.2719, 0.549, 0.5651], ["O", 0.0436, 0.3555, 0.4185], ["O", 0.471, 0.5274, 0.7045], ["O", 0.4894, 0.3457, 0.3378], ["Mg", 0.0109, 0.176, 0.3725], ["Hf", 0.7489, 0.0661, 0.4812], ["O", 0.126, 0.5479, 0.3231], ["O", 0.4084, 0.876, 0.3369], ["O", 0.821, 0.0148, 0.6803], ["Mg", 0.626, 0.5969, 0.7593], ["H", 0.0078, 0.8406, 0.1976], ["H", 0.3981, 0.772, 0.2158], ["H", 0.3213, 0.5582, 0.2331], ["H", 0.8656, 0.4765, 0.226], ["H", 0.2898, 0.2522, 0.8308], ["H", 0.525, 0.7202, 0.9235], ["H", 0.6167, 0.533, 0.8562], ["H", 0.5894, 0.0729, 0.9077]]}, "structure_after_r2scan": {"lattice_angstrom": [[10.97, 0.0, 0.0], [-5.485, 9.5, 0.0], [0.0, 0.0, 24.594]], "sites_fractional": [["W", 0.2436, 0.7708, 0.0623], ["S", 0.9087, 0.4372, 0.9986], ["S", 0.9097, 0.4375, 0.126], ["W", 0.4094, 0.1041, 0.0626], ["S", 0.0764, 0.7707, 0.9986], ["S", 0.0766, 0.7701, 0.1256], ["W", 0.2427, 0.2703, 0.062], ["S", 0.9087, 0.9372, 0.999], ["S", 0.9104, 0.9407, 0.1261], ["W", 0.4085, 0.6031, 0.0628], ["S", 0.076, 0.2709, 0.9981], ["S", 0.0764, 0.2711, 0.126], ["W", 0.5768, 0.9393, 0.0637], ["S", 0.2435, 0.6044, 0.9982], ["S", 0.2416, 0.6033, 0.1261], ["W", 0.5759, 0.4371, 0.0625], ["S", 0.243, 0.1037, 0.9982], ["S", 0.243, 0.104, 0.126], ["W", 0.7439, 0.7705, 0.0638], ["S", 0.4096, 0.4378, 0.9983], ["S", 0.4092, 0.436, 0.1257], ["W", 0.9093, 0.1054, 0.0623], ["S", 0.5785, 0.7728, 0.0016], ["S", 0.5755, 0.7703, 0.1274], ["W", 0.7421, 0.2707, 0.0627], ["S", 0.4107, 0.9377, 0.999], ["S", 0.4091, 0.9377, 0.1271], ["W", 0.9087, 0.6039, 0.0623], ["S", 0.5759, 0.2705, 0.9986], ["S", 0.5754, 0.2709, 0.1267], ["W", 0.0766, 0.9381, 0.0623], ["S", 0.7425, 0.6049, 0.9989], ["S", 0.7419, 0.602, 0.1271], ["W", 0.0764, 0.4376, 0.062], ["S", 0.7423, 0.1046, 0.9991], ["S", 0.7439, 0.1062, 0.1271], ["O", 0.2431, 0.8246, 0.4449], ["Hf", 0.055, 0.2899, 0.8089], ["Mg", 0.6362, 0.348, 0.2865], ["Mg", 0.1346, 0.0978, 0.695], ["O", 0.7711, 0.7891, 0.5985], ["O", 0.9801, 0.5589, 0.4341], ["O", 0.9553, 0.6719, 0.6605], ["Hf", 0.4915, 0.8247, 0.8332], ["O", 0.9528, 0.8227, 0.2338], ["O", 0.4069, 0.651, 0.7833], ["O", 0.3837, 0.2617, 0.5666], ["Hf", 0.2586, 0.0484, 0.5921], ["Mg", 0.1406, 0.6949, 0.6586], ["O", 0.955, 0.9777, 0.3255], ["Hf", 0.8619, 0.9612, 0.7595], ["O", 0.6751, 0.4279, 0.49], ["O", 0.4907, 0.7826, 0.6546], ["Mg", 0.7617, 0.2232, 0.629], ["O", 0.0289, 0.1894, 0.7338], ["O", 0.3174, 0.6114, 0.4312], ["O", 0.3257, 0.141, 0.6697], ["Mg", 0.5017, 0.6195, 0.4344], ["O", 0.1707, 0.4841, 0.8488], ["Hf", 0.8798, 0.4688, 0.5154], ["Mg", 0.6151, 0.9472, 0.6994], ["O", 0.9209, 0.8174, 0.435], ["O", 0.3079, 0.8052, 0.8373], ["Mg", 0.4174, 0.8156, 0.4134], ["O", 0.922, 0.0659, 0.5226], ["O", 0.4036, 0.4112, 0.4343], ["O", 0.0522, 0.9869, 0.6164], ["O", 0.6641, 0.9571, 0.5663], ["Hf", 0.172, 0.6307, 0.7977], ["Hf", 0.5879, 0.3893, 0.412], ["Hf", 0.9365, 0.413, 0.3729], ["O", 0.3597, 0.6983, 0.2509], ["O", 0.589, 0.1577, 0.278], ["O", 0.2537, 0.8661, 0.6132], ["O", 0.899, 0.0881, 0.8254], ["O", 0.5797, 0.3456, 0.6454], ["Mg", 0.9407, 0.7714, 0.5998], ["Hf", 0.3608, 0.3371, 0.27], ["Mg", 0.7386, 0.1253, 0.2826], ["O", 0.929, 0.2139, 0.6134], ["O", 0.7407, 0.7181, 0.3063], ["O", 0.7582, 0.7579, 0.7702], ["Mg", 0.0129, 0.9963, 0.4727], ["Mg", 0.5797, 0.2924, 0.5577], ["O", 0.6298, 0.718, 0.4964], ["Hf", 0.8147, 0.401, 0.7613], ["O", 0.022, 0.9341, 0.7394], ["Mg", 0.7726, 0.6578, 0.4823], ["O", 0.2302, 0.2856, 0.8372], ["O", 0.7374, 0.3766, 0.3681], ["Mg", 0.7845, 0.4862, 0.6526], ["O", 0.4283, 0.1985, 0.4443], ["Mg", 0.0604, 0.7666, 0.4119], ["O", 0.1467, 0.4557, 0.7453], ["O", 0.2101, 0.3599, 0.5193], ["O", 0.1423, 0.1644, 0.4317], ["Hf", 0.2144, 0.7324, 0.2995], ["Mg", 0.9148, 0.7204, 0.7391], ["O", 0.5358, 0.4071, 0.2341], ["Mg", 0.2973, 0.205, 0.38], ["O", 0.6739, 0.6017, 0.409], ["O", 0.2142, 0.3134, 0.3383], ["Hf", 0.5757, 0.7253, 0.5707], ["O", 0.2549, 0.7293, 0.7237], ["O", 0.0456, 0.749, 0.3301], ["Mg", 0.8192, 0.8829, 0.2597], ["O", 0.6855, 0.9391, 0.2642], ["O", 0.5397, 0.9787, 0.4581], ["Hf", 0.0568, 0.3362, 0.6749], ["O", 0.1983, 0.283, 0.6502], ["Hf", 0.8752, 0.0073, 0.603], ["O", 0.2517, 0.4282, 0.235], ["Mg", 0.8689, 0.656, 0.2858], ["O", 0.8879, 0.3211, 0.8179], ["Mg", 0.1798, 0.6358, 0.4718], ["O", 0.7791, 0.3759, 0.5844], ["Mg", 0.1043, 0.3642, 0.2898], ["O", 0.4416, 0.5296, 0.5933], ["O", 0.191, 0.5363, 0.6425], ["O", 0.5275, 0.4731, 0.8297], ["O", 0.9146, 0.2455, 0.3194], ["O", 0.0734, 0.4991, 0.5301], ["O", 0.5754, 0.0687, 0.6542], ["O", 0.4518, 0.0707, 0.5532], ["O", 0.637, 0.9449, 0.7763], ["O", 0.635, 0.2169, 0.7642], ["O", 0.8241, 0.0068, 0.4184], ["O", 0.5743, 0.7769, 0.3794], ["O", 0.9835, 0.6063, 0.7842], ["O", 0.9092, 0.6586, 0.5351], ["Hf", 0.4088, 0.3686, 0.6428], ["Mg", 0.7246, 0.1279, 0.8178], ["Hf", 0.2952, 0.2538, 0.4917], ["O", 0.7381, 0.5157, 0.7301], ["Mg", 0.4127, 0.0332, 0.3052], ["Hf", 0.1224, 0.9684, 0.2903], ["Mg", 0.5283, 0.8017, 0.3042], ["O", 0.8109, 0.244, 0.4937], ["O", 0.3922, 0.7352, 0.5516], ["O", 0.2253, 0.1445, 0.2483], ["Hf", 0.7745, 0.8123, 0.3784], ["O", 0.8386, 0.4761, 0.2634], ["Mg", 0.3631, 0.4958, 0.8461], ["O", 0.1898, 0.0357, 0.515], ["Hf", 0.3523, 0.6187, 0.7025], ["Hf", 0.4545, 0.9141, 0.5947], ["O", 0.4858, 0.6802, 0.8864], ["Mg", 0.3776, 0.0118, 0.4732], ["Mg", 0.5154, 0.1821, 0.6989], ["O", 0.259, 0.0302, 0.3485], ["O", 0.5985, 0.0125, 0.8777], ["O", 0.8736, 0.3623, 0.6892], ["Mg", 0.2281, 0.4152, 0.4093], ["Mg", 0.0136, 0.289, 0.5045], ["O", 0.2401, 0.8889, 0.253], ["Mg", 0.2527, 0.5227, 0.5662], ["O", 0.0229, 0.3298, 0.42], ["O", 0.4502, 0.4997, 0.7064], ["O", 0.4732, 0.3249, 0.3376], ["Mg", 0.9916, 0.1521, 0.3745], ["Hf", 0.7295, 0.0405, 0.483], ["O", 0.1062, 0.5272, 0.3238], ["O", 0.389, 0.854, 0.3379], ["O", 0.8021, 0.9854, 0.6817], ["Mg", 0.6057, 0.5676, 0.7607], ["H", 0.9941, 0.8172, 0.1998], ["H", 0.3906, 0.7518, 0.2176], ["H", 0.2974, 0.5311, 0.2314], ["H", 0.8503, 0.4619, 0.2255], ["H", 0.2605, 0.2175, 0.8354], ["H", 0.5301, 0.7044, 0.9216], ["H", 0.5979, 0.5118, 0.8577], ["H", 0.552, 0.039, 0.9042]]}, "definitions": "The barrier for holes is the channel's valence edge less the insulator's, and that for electrons is the insulator's conduction edge less the channel's. By our own rule, the glass's valence edge passes over one filled level for every 20 anions, which in oxides usually puts it 0.2 to 0.7 eV under the highest, and with nitrogen can put it further. Its conduction edge passes over up to as many empty levels that are spread over fewer than ten atoms.", "run_times": ["r²SCAN and HSE06 on the channel in our DFT code, 2 runs (3 to 12 atoms): 22 to 28 s each on 16 vCPUs (AMD EPYC, Intel Xeon).", "melt, quench and vibrations of the glass with PET-MAD, 6 runs (113 atoms): 3,678 to 3,972 s each on 4 vCPUs (AMD EPYC).", "r²SCAN relaxation of the glass in our DFT code, 6 runs (113 atoms): 161 to 482 s each on 16 vCPUs (AMD EPYC, Intel Xeon).", "levels of the glass in our DFT code, once with HSE06 and twice with dielectric-dependent PBE0, 6 runs (113 atoms): 420 to 601 s each on 16 vCPUs (AMD EPYC).", "melt and quench of the film with PET-MAD, 16 runs (137 atoms): 1,039 to 3,076 s each on 4 vCPUs (AMD EPYC, Intel Xeon).", "relaxation of the sheet on the film with PET-MAD and D3, 16 runs (173 atoms): 368 to 714 s each on 4 vCPUs (AMD EPYC).", "r²SCAN+rVV10 relaxation of the stack in our DFT code, 16 runs (173 atoms): 63 to 278 s each on 16 vCPUs (AMD EPYC, Intel Xeon)."]}